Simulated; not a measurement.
{"formula": "BaCd2P2", "space_group": "P-3m1", "property": "relaxed structure and formation energy", "method": {"name": "r²SCAN+rVV10", "program": "dft", "known_error": "On compounds with a large volume per atom in our tests, it missed measured formation enthalpies by 0.06 eV per atom and volumes by 1.7% on average. Its competing phases and elements may have used any of our builds. Put on one zero, their energies agreed within 0.13 meV per atom in nine of ten, but about one magnetic run in fifty ended in another state."}, "notes": ["A learned potential took the relaxation's first steps, and DFT finished it. No distortion of lower symmetry was looked for, except any that an order of spins or orbitals brings, so the crystal may be unstable against one.", "The hull is built from a list of measured and predicted phases of these elements, in the same method. Most of those were relaxed by a learned potential and then loosely by DFT, which in a few left the potential's cell as it was.", "The formation energy is relative to bcc Ba, hcp Cd and black P (measured enthalpies usually start from red P or else from white P, which lies higher).", "The gap in r²SCAN+rVV10 is typically 20 to 30% too narrow, by our tests."], "values": {"formation_energy_eV_per_atom": -0.755, "energy_above_hull_meV_per_atom": 0, "cohesive_energy_eV_per_atom": 3.15, "band_gap_eV": 1.14, "gap_is_direct": false, "least_direct_gap_eV": 1.24, "density_g_per_cm3": 5.56, "volume_Å3_per_atom": 25.34, "magnetic_order": "none", "dimensions_of_bonding": 3, "is_polar": false, "nearest_neighbours_Å": {"Cd–P": 2.66, "Ba–P": 3.24}, "neighbours": {"Ba": "6 P at 3.24 Å [BaP₆ octahedron, angles 86 to 94°]", "Cd": "4 P (3 at 2.66 and 1 at 2.75 Å) and 3 Cd at 3.21 Å [CdP₄ tetrahedron]", "P": "4 Cd (3 at 2.66 and 1 at 2.75 Å) and 3 Ba at 3.24 Å"}, "shortest_distances_of_other_pairs_Å": {"Ba–Cd": 3.78}, "lowest_mixture_of_other_formulas": [{"formula": "Ba2Cd2P3", "space_group": "C2/m", "share_of_atoms": 0.7, "formation_energy_eV_per_atom": -0.912, "structure_is_by_analogy": true}, {"formula": "Cd3P2", "space_group": "P4_2/nmc", "share_of_atoms": 0.25, "formation_energy_eV_per_atom": -0.123, "structure_is_from": "the Materials Project"}, {"formula": "Cd", "share_of_atoms": 0.05}], "energy_above_that_mixture_meV_per_atom": -85}, "measured": ["The measured band gap is 1.51 eV, extrapolated with Varshni's formula, for 0 K, by photoluminescence, taken here to be of the form with space group P-3m1 (Kassa et al., arXiv:2506.20829, 2025).", "A measured gap includes the effects of vibrations and of spin–orbit coupling, which usually narrow it, and an optical one is lower again by the exciton's binding. Where the gap is indirect, a value that isn't said to be direct or indirect may be the lowest direct gap.", "Measured: band gap 1.46 eV (powder, photoluminescence)."], "structure": {"cell": {"a": 4.401, "c": 7.554}, "sites": [["Ba", "1a", 0, 0, 0], ["Cd", "2d", "1/3", "2/3", 0.3696], ["P", "2d", "1/3", "2/3", 0.7335]], "relaxed_in": "r²SCAN+rVV10", "before_relaxation": {"source": "a calculated one from the Materials Project", "space_group": "P-3m1", "cell": {"a": 4.437, "c": 7.615}, "sites": [["Ba", "1a", 0, 0, 0], ["Cd", "2d", "1/3", "2/3", 0.3697], ["P", "2d", "1/3", "2/3", 0.7316]]}}, "notes_on_the_results": {"notes": ["Through its 6 P, Ba shares edges with 6 Ba and 6 Cd, and corners with 12 Cd. Through its 4 P, Cd shares edges with 3 Ba and 3 Cd, and corners with 6 Ba and 6 Cd (Cd–P–Cd 112°).", "Learned potentials relaxed some other structures of this formula and put them higher, and DFT didn't calculate them. The nearest is in space group I4/mmm, and is estimated to lie about 75 meV per atom higher.", "The relaxed crystal is itself among the listed phases, one from the Materials Project, and the Materials Project or the COD lists a sample in its space group.", "No moments survive from a start with parallel spins.", "The band gap is indirect, from Γ to A. The least direct gap lies at Γ."]}, "run_times": {"relaxation_and_ground_state": ["r²SCAN+rVV10 single point, 2 runs (5 atoms): 6 s (75 k-points, spin-polarised) and 6 s (375 k-points) on 4 vCPUs (AMD EPYC).", "r²SCAN+rVV10 relaxation (5 atoms, 75 k-points, 5 steps): 7 s on 4 vCPUs (AMD EPYC).", "r²SCAN+rVV10 single point with band energies, 4 runs (5 atoms, 75 k-points): from 4 s (bands at 19 k-points) to 6 s (bands at 6 k-points) on 4 vCPUs (AMD EPYC), summing to 22 s.", "Together these used 2.7 vCPU-minutes."]}}